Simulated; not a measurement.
{"material": "amorphous SiO₂/largely crystalline HfO₂ with an oxide layer of Te", "family": "dipole layers between amorphous silica and largely crystalline hafnia", "design": {"dopant": "Te", "codopant": null, "share": 50}, "added_cations_1e14_per_cm2": {"Te": 7.26}, "method": "Learned potentials made this structure. NEP89 quenched the two films, and PET-MAD relaxed them, and then, with every mass set to 25 u, melted the middle of the stack at 5000 K, held it at 3200 K for 4.5 ps, cooled it to 1400 K in 9 ps and then to 100 K, and relaxed it. r²SCAN at 500 eV (PAW, Γ point, dipole correction) then relaxed it for up to 12 steps, towards 0.12 eV/Å. Atoms tagged 0 stayed where the potentials put them, and those tagged 2 moved as one body. The undoped stacks' and crystalline oxides' values were calculated beforehand in the DFT code, with the same PAW files. A threshold shift is the vacuum step of a blank, which is the same stack with a layer of HfO₂, less this stack's.", "check_against_measurements": "This method missed its check: for six elements, differences between mean shifts were 0.32 V off, where 0.25 was allowed and predicting no change gives 0.44. That supports a large change's direction, and not its size. The other quantities are unchecked. No measured shift was compared for Te.", "limits": "There is no silicon channel, gate metal or fixed charge, and the layer was put at the interface by hand. The potentials have no explicit long-range electrostatics. PET-MAD's energies favour large dipoles more than r²SCAN's do, so it probably exaggerates differences between layers. The slab's free faces can set its gap. The melt's height is fixed by an assumed volume for each oxide, which the added thickness mostly repeats.", "note": "This is one small glass. Its step scatters from glass to glass by 0.6 to 1.2 V, depending on the layer, so only the mean of many is a prediction. A state's shares are as the DFT code divides it among the atoms, and another division would give other shares.", "zero_of_the_shifts": "The blank only adds HfO₂ to HfO₂, which should shift nothing, yet its vacuum step lies 0.26 ± 0.05 V from that of the stack with no layer, for an unknown cause. So the zero of these shifts is unsure by about that much, and those from the blank were mostly more negative than the measured ones.", "threshold_shift_of_all_cells_V": {"mean": -0.907, "standard_error": 0.072, "cells": 128, "mean_from_the_stack_with_no_layer": -0.642}, "r2SCAN": {"vacuum_step_hafnia_less_silica_eV": -0.118, "slab_gap_eV": 2.567, "highest_filled_state_shares": {"O": 0.95, "Si": 0.0, "Hf": 0.04, "Te": 0.0}, "lowest_empty_state_shares": {"O": 0.41, "Si": 0.01, "Hf": 0.02, "Te": 0.56}, "threshold_shift_V": -1.673, "largest_force_left_eV_per_angstrom": 0.089, "dopants": {"Te": {"effective_coordination_number": 3.35, "oxygen_bond_angstrom": 1.922, "share_of_its_oxygens_on_Si": 0.27, "share_of_its_oxygens_on_Hf": 0.65}}, "Si_O_Si_bridges": 44, "oxygens_on_one_Si": 8, "O_O_bonds": 0}, "structure_from_the_learned_potentials": {"cell_angstrom": [10.5, 10.5, 30.0], "elements": "O O Si O Si O Si O O O O Si O Si O O Si O O O O O O Si O O O O Si O O O Si Si Si O O Si O O Si O Si O O Si Si O O Si O Si Si O Si Si O O O O O O O O O O O Si O O Si Si Hf O O Hf O Hf Hf O O O O O O Hf O Hf O O O O O Hf Hf O Hf Hf O O Hf Hf O O Hf Hf Hf O O Hf O Hf O O O O O O Hf Hf O O O Hf O Hf O O O O O O O O O O O O Hf O O O Hf Hf Te Te Te Te O O O O O O O O Te O O Te O O Te O Te O O O", "tags": "111000110001001010101111110011110111101001001100010100001011100110110101222222112212222211212222122111211211212111222212121211211121111121121121111111111111111111111111", "positions_angstrom": [[7.262, 2.86, 10.528], [3.559, 6.066, 9.828], [0.887, 7.062, 11.313], [10.055, 2.446, 8.994], [4.059, 4.326, 6.044], [10.076, 6.903, 7.836], [1.542, 4.4, 12.308], [7.051, 3.224, 13.298], [9.13, 8.247, 5.957], [6.52, 6.773, 7.799], [8.006, 0.011, 5.889], [4.35, 7.222, 10.71], [5.602, 4.932, 5.978], [1.937, 6.441, 5.736], [1.216, 7.504, 9.795], [5.473, 0.71, 6.627], [6.312, 7.037, 13.068], [7.048, 4.171, 8.031], [7.55, 7.405, 12.092], [9.766, 10.467, 7.742], [9.032, 0.235, 10.141], [5.572, 7.888, 9.888], [0.903, 8.209, 12.423], [3.045, 1.591, 9.505], [5.371, 4.507, 9.797], [9.874, 6.483, 11.242], [3.003, 5.303, 5.198], [2.064, 6.485, 7.361], [9.084, 0.69, 11.682], [6.815, 5.725, 13.909], [3.301, 3.192, 9.706], [5.01, 6.68, 12.133], [3.913, 1.186, 6.471], [8.362, 6.791, 10.83], [6.92, 4.187, 9.646], [3.397, 8.481, 11.061], [1.88, 5.96, 11.974], [9.46, 9.825, 6.252], [7.757, 5.364, 10.373], [7.665, 1.368, 8.084], [1.809, 9.397, 5.994], [8.196, 7.849, 9.635], [6.841, 5.403, 6.976], [6.835, 9.361, 8.003], [4.494, 8.509, 20.0], [0.388, 2.491, 10.397], [6.793, 7.977, 8.858], [0.389, 10.054, 5.468], [3.007, 0.001, 5.761], [3.582, 10.018, 11.654], [3.948, 2.685, 5.752], [3.893, 4.592, 9.14], [1.074, 7.456, 8.197], [0.328, 6.162, 5.431], [9.141, 1.09, 8.758], [9.542, 6.713, 6.309], [2.102, 10.485, 12.202], [3.537, 4.511, 7.525], [3.913, 0.525, 10.386], [5.143, 2.298, 12.056], [0.915, 3.925, 10.877], [3.166, 1.264, 7.916], [1.465, 8.93, 7.556], [9.937, 2.075, 11.656], [4.586, 3.58, 20.992], [2.218, 7.992, 5.232], [9.885, 10.233, 12.684], [6.791, 2.288, 11.995], [8.254, 5.712, 6.196], [1.539, 1.421, 10.065], [6.946, 0.243, 7.133], [0.896, 9.714, 12.918], [9.741, 8.864, 24.364], [2.738, 2.367, 22.796], [7.987, 4.771, 24.791], [7.99, 0.957, 23.276], [9.736, 2.369, 22.793], [4.489, 0.957, 23.279], [4.514, 7.343, 18.176], [3.247, 5.096, 18.874], [2.738, 7.615, 22.779], [0.99, 10.009, 24.796], [6.429, 3.097, 19.578], [7.993, 10.013, 24.797], [9.74, 5.088, 22.977], [6.24, 8.866, 24.368], [6.238, 10.342, 22.987], [0.991, 6.202, 23.259], [4.059, 6.084, 16.553], [7.748, 0.609, 21.205], [4.486, 10.012, 24.802], [7.614, 8.436, 20.449], [9.745, 7.615, 22.777], [2.74, 3.62, 24.377], [6.239, 3.624, 24.372], [7.987, 2.327, 24.748], [2.816, 4.492, 20.793], [9.738, 3.621, 24.375], [9.741, 10.342, 22.981], [7.918, 5.453, 21.1], [0.704, 7.56, 17.6], [5.927, 2.043, 16.317], [4.491, 2.325, 24.753], [4.326, 6.058, 21.136], [6.083, 9.64, 20.858], [0.99, 0.956, 23.275], [9.532, 4.931, 20.082], [2.758, 2.54, 19.627], [0.989, 7.566, 24.735], [2.547, 7.897, 20.685], [0.99, 4.765, 24.793], [9.504, 8.623, 20.034], [2.861, 3.521, 12.669], [2.468, 7.521, 18.619], [6.24, 5.088, 22.971], [7.992, 7.573, 24.73], [6.235, 2.368, 22.792], [2.741, 5.085, 22.979], [4.69, 1.908, 19.735], [7.99, 6.206, 23.257], [4.527, 2.698, 14.849], [4.491, 4.769, 24.793], [9.34, 10.351, 15.862], [2.739, 8.864, 24.367], [0.935, 1.032, 21.12], [6.024, 4.984, 20.483], [0.985, 2.322, 24.75], [4.557, 0.598, 21.199], [8.48, 4.502, 18.413], [6.52, 3.953, 16.586], [6.241, 7.618, 22.778], [5.126, 8.598, 16.793], [0.875, 3.933, 20.322], [7.663, 1.413, 17.313], [4.626, 9.991, 12.868], [1.546, 6.189, 21.113], [4.493, 7.572, 24.73], [5.988, 0.232, 15.302], [7.811, 1.638, 19.549], [2.739, 10.34, 22.983], [7.567, 0.889, 12.2], [9.372, 2.77, 19.977], [4.49, 6.204, 23.258], [0.51, 5.599, 15.283], [8.103, 9.937, 17.335], [0.807, 2.078, 19.652], [3.505, 4.382, 17.112], [7.865, 5.303, 16.839], [0.566, 4.326, 13.582], [10.08, 6.757, 19.503], [6.165, 0.306, 19.235], [9.473, 6.44, 14.179], [0.941, 8.956, 20.473], [1.787, 4.333, 16.344], [6.057, 8.141, 14.223], [10.043, 5.945, 16.966], [0.687, 0.345, 16.031], [1.209, 9.828, 14.523], [8.856, 4.236, 15.356], [4.689, 3.711, 13.295], [9.355, 8.434, 17.892], [5.945, 6.081, 18.819], [8.577, 4.888, 13.523], [9.084, 0.04, 18.912], [4.763, 9.36, 14.938], [4.62, 1.796, 17.665], [1.241, 9.647, 17.291], [1.414, 7.234, 15.797]]}, "structure_after_r2SCAN": {"cell_angstrom": [10.5, 10.5, 30.0], "elements": "O O Si O Si O Si O O O O Si O Si O O Si O O O O O O Si O O O O Si O O O Si Si Si O O Si O O Si O Si O O Si Si O O Si O Si Si O Si Si O O O O O O O O O O O Si O O Si Si Hf O O Hf O Hf Hf O O O O O O Hf O Hf O O O O O Hf Hf O Hf Hf O O Hf Hf O O Hf Hf Hf O O Hf O Hf O O O O O O Hf Hf O O O Hf O Hf O O O O O O O O O O O O Hf O O O Hf Hf Te Te Te Te O O O O O O O O Te O O Te O O Te O Te O O O", "tags": "111000110001001010101111110011110111101001001100010100001011100110110101222222112212222211212222122111211211212111222212121211211121111121121121111111111111111111111111", "positions_angstrom": [[7.226, 2.847, 10.506], [3.532, 6.072, 9.776], [0.872, 7.081, 11.317], [10.055, 2.446, 8.994], [4.059, 4.326, 6.044], [10.076, 6.903, 7.836], [1.435, 4.438, 12.266], [6.919, 3.18, 13.261], [9.13, 8.247, 5.957], [6.52, 6.773, 7.799], [8.006, 0.011, 5.889], [4.313, 7.225, 10.664], [5.602, 4.932, 5.978], [1.937, 6.441, 5.736], [1.178, 7.532, 9.794], [5.473, 0.71, 6.627], [6.236, 7.001, 13.033], [7.048, 4.171, 8.031], [7.502, 7.348, 12.084], [9.766, 10.467, 7.742], [9.025, 0.237, 10.133], [5.551, 7.89, 9.864], [0.897, 8.176, 12.481], [3.017, 1.594, 9.501], [5.356, 4.52, 9.792], [9.859, 6.502, 11.262], [3.003, 5.303, 5.198], [2.064, 6.485, 7.361], [9.053, 0.684, 11.679], [6.656, 5.653, 13.851], [3.282, 3.194, 9.699], [4.942, 6.672, 12.083], [3.913, 1.186, 6.471], [8.35, 6.775, 10.833], [6.904, 4.182, 9.643], [3.337, 8.467, 10.991], [1.886, 5.962, 11.908], [9.46, 9.825, 6.252], [7.76, 5.35, 10.348], [7.665, 1.368, 8.084], [1.809, 9.397, 5.994], [8.187, 7.844, 9.643], [6.841, 5.403, 6.976], [6.835, 9.361, 8.003], [3.965, 8.303, 19.86], [0.358, 2.498, 10.407], [6.793, 7.977, 8.858], [0.389, 10.054, 5.468], [3.007, 0.001, 5.761], [3.529, 9.99, 11.604], [3.948, 2.685, 5.752], [3.877, 4.592, 9.137], [1.074, 7.456, 8.197], [0.328, 6.162, 5.431], [9.141, 1.09, 8.758], [9.542, 6.713, 6.309], [2.065, 10.444, 12.196], [3.537, 4.511, 7.525], [3.867, 0.495, 10.345], [5.06, 2.263, 11.941], [0.836, 3.962, 10.821], [3.166, 1.264, 7.916], [1.465, 8.93, 7.556], [9.91, 2.068, 11.664], [3.977, 3.297, 20.82], [2.218, 7.992, 5.232], [9.849, 10.196, 12.65], [6.71, 2.251, 11.955], [8.254, 5.712, 6.196], [1.52, 1.435, 10.084], [6.946, 0.243, 7.133], [0.859, 9.698, 12.945], [9.083, 8.596, 24.153], [2.079, 2.099, 22.584], [7.328, 4.503, 24.58], [7.332, 0.689, 23.064], [9.078, 2.101, 22.581], [3.83, 0.689, 23.068], [4.219, 7.298, 18.013], [2.6, 4.514, 18.642], [2.08, 7.347, 22.568], [0.331, 9.741, 24.585], [5.828, 2.914, 19.343], [7.334, 9.745, 24.586], [9.082, 4.82, 22.765], [5.582, 8.598, 24.157], [5.58, 10.074, 22.775], [0.333, 5.935, 23.048], [3.666, 6.087, 16.442], [7.15, 0.336, 21.008], [3.828, 9.744, 24.59], [6.957, 8.244, 20.058], [9.086, 7.347, 22.565], [2.082, 3.352, 24.166], [5.581, 3.356, 24.161], [7.329, 2.059, 24.537], [2.19, 4.138, 20.608], [9.08, 3.353, 24.163], [9.083, 10.074, 22.769], [7.278, 5.143, 20.938], [0.382, 7.486, 17.698], [5.566, 1.947, 16.238], [3.832, 2.057, 24.541], [3.625, 5.801, 20.91], [5.505, 9.478, 20.67], [0.331, 0.688, 23.063], [9.046, 4.719, 20.135], [2.082, 2.075, 19.568], [0.331, 7.299, 24.523], [2.09, 7.519, 20.466], [0.332, 4.497, 24.581], [8.886, 8.448, 19.979], [2.705, 3.482, 12.622], [2.215, 7.061, 18.475], [5.581, 4.82, 22.76], [7.334, 7.305, 24.519], [5.576, 2.1, 22.581], [2.083, 4.817, 22.767], [4.052, 1.672, 19.52], [7.332, 5.938, 23.046], [4.334, 2.588, 14.657], [3.833, 4.502, 24.582], [9.309, 10.501, 15.893], [2.081, 8.596, 24.156], [0.163, 0.555, 20.909], [5.408, 4.711, 20.32], [0.327, 2.054, 24.538], [3.929, 0.361, 20.998], [8.213, 4.211, 18.31], [6.296, 3.843, 16.407], [5.583, 7.35, 22.567], [4.923, 8.565, 16.661], [0.273, 3.514, 20.359], [7.262, 1.273, 17.214], [4.614, 9.94, 12.771], [0.854, 5.852, 20.861], [3.835, 7.304, 24.519], [5.741, 0.196, 15.185], [7.204, 1.443, 19.364], [2.081, 10.072, 22.772], [7.523, 0.871, 12.162], [8.746, 2.506, 19.936], [3.832, 5.936, 23.046], [0.323, 5.61, 15.308], [7.912, 9.828, 17.076], [0.122, 1.747, 19.539], [3.262, 4.313, 16.895], [7.679, 5.1, 16.786], [0.403, 4.45, 13.482], [9.213, 6.572, 19.524], [5.528, 0.167, 19.052], [9.21, 6.395, 14.272], [0.486, 8.465, 19.83], [1.65, 4.175, 15.967], [5.984, 8.115, 14.173], [9.936, 5.751, 17.066], [0.677, 0.328, 16.104], [1.142, 9.865, 14.542], [8.711, 4.109, 15.313], [4.544, 3.651, 13.176], [8.998, 8.301, 17.735], [5.38, 5.833, 18.679], [8.426, 4.84, 13.522], [8.555, -0.144, 18.813], [4.603, 9.273, 14.81], [4.086, 1.694, 17.421], [1.093, 9.569, 17.336], [1.082, 7.282, 15.841]]}, "run_times": ["melt and quench of 2 cells with the learned potential PET-MAD, 64 runs (168 atoms): 2,813 to 6,024 s each on 4 vCPUs (AMD EPYC, Intel Xeon).", "r²SCAN relaxation, 128 runs (168 atoms): 122 to 810 s each on 16 vCPUs (AMD EPYC, Intel Xeon).", "HSE06 single point, 4 runs (168 atoms): 427 to 714 s each on 16 vCPUs (AMD EPYC, Intel Xeon)."]}